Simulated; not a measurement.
{"formula": "Ca4P2Se", "space_group": "Fd-3m", "property": "spin–orbit splittings at the band edges", "method": {"name": "r²SCAN with spin–orbit coupling", "program": "dft", "known_error": "In our tests on 11 semiconductors with no atom heavier than tellurium, r²SCAN's split-off energies were typically 5% under the measured ones (in Carrier and Wei, arXiv:cond-mat/0403409), while its gaps are usually too narrow, and its spin splittings have had only one test against measurement (Sakano et al., arXiv:1205.3005)."}, "notes": ["The bands, and so the gap, were made self-consistent with spin–orbit coupling, with no atom moved.", "The crystal has an inversion, which with time reversal keeps every level twofold, so no band's spins are split.", "The remaining notes are on the crystal's structure and ground state.", "The gap in r²SCAN+rVV10 is typically 20 to 30% too narrow, by our tests."], "values": {"r²SCAN_gap_without_the_coupling_eV": 1.65, "r²SCAN_gap_with_the_coupling_eV": 1.65, "valence_top_at": "Γ", "conduction_bottom_at": "Γ", "valence_spin_splitting_meV": 0, "valence_spin_splitting_coefficient_α_eV_Å": 0, "conduction_spin_splitting_meV": 0, "conduction_spin_splitting_coefficient_α_eV_Å": 0}, "structure": {"origin_choice": 2, "cell": {"a": 12.003}, "sites": [["Ca", "32e", 0.2355, 0.2355, 0.2355], ["P", "16c", 0, 0, 0], ["Se", "8b", 0.375, 0.375, 0.375]], "relaxed_in": "r²SCAN+rVV10", "starting_structure": "a calculated one from the Alexandria database"}, "ground_state": {"method": "r²SCAN+rVV10", "program": "dft", "energy_above_hull_meV_per_atom": 96, "magnetic_order": "none"}, "notes_on_the_results": {"notes": ["Without the coupling, the valence edge at L has three levels within 22 meV. With it, the second pair of levels there lies 14 meV lower than the first, and the third 32 meV lower. The closest fit to one threefold level has a split-off energy of 20 meV. That doesn't count as a value, since unrelated levels can fit so small an energy by chance.", "Without the coupling, the conduction edge isn't a threefold level that lies clear of the other bands, so it gets no split-off energy."]}, "run_times": {"this_property": ["r²SCAN single point, 2 runs (14 atoms): 8 s (3×3×3 k-mesh) and 13 s (5×5×5 k-mesh) on 4 vCPUs (AMD EPYC).", "r²SCAN single point with band energies, 2 runs (14 atoms, 3×3×3 k-mesh): 12 s (bands at 12 k-points) and 17 s (bands at 22 k-points) on 4 vCPUs (AMD EPYC).", "r²SCAN+SOC single point with band energies (14 atoms, 3×3×3 k-mesh, with a search for the band edges over many further k-points): 13 s on 16 vCPUs (AMD EPYC).", "Together these used 6.8 vCPU-minutes."]}}